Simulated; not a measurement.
{"formula": "Zr5Ge3", "space_group": "P6_3/mcm", "property": "relaxed structure and ground state", "method": {"name": "BEEF-vdW", "program": "VASP 6.6.1", "in_general": "The crystal is relaxed with density functional theory in VASP, a plane-wave PAW code, using BEEF-vdW, a nonlocal van der Waals functional that was trained on molecules, solids and surfaces, with spin. DFT starts from a learned potential's guess (PET-MAD or PET-OMat) where that lies near the starting structure, and from the starting structure too where the guess goes far. A few collinear magnetic orders are tried wherever a moment survives, and the relaxation keeps the starting symmetry unless such an order lowers it. All this is at 0 K, for perfectly ordered crystals, without zero-point energy, spin–orbit coupling or a Hubbard U. VASP gives the energies, forces and stresses, and our own optimiser moves the atoms and the cell, with the stress corrected for the finite cutoff."}, "values": {"volume_Å3_per_atom": 20.02, "density_g_per_cm3": 6.99, "formation_energy_eV_per_atom": -0.775, "band_gap_eV": 0.0, "magnetic_order": "none"}, "structure": {"cell": {"a": 8.106, "c": 5.628}, "sites": [["Zr", "4d", "1/3", "2/3", 0], ["Zr", "6g", 0.2523, 0, 0.25], ["Ge", "6g", 0.611, 0, 0.25]], "relaxed_in": "BEEF-vdW", "starting_structure": "a calculated one from the Materials Project", "before_relaxation": {"space_group": "P6_3/mcm", "cell": {"a": 8.077, "c": 5.62}, "sites": [["Zr", "4d", "1/3", "2/3", 0], ["Zr", "6g", 0.2541, 0, 0.25], ["Ge", "6g", 0.6119, 0, 0.25]]}}, "notes_on_the_results": {"notes": ["Relaxed Zr₅Ge₃: space group P6_3/mcm, 16 atoms in the primitive cell, 20.02 Å³ per atom, 6.99 g/cm³", "Neighbours: Zr1 has 8 Zr (2 at 2.81 and 6 at 3.39 Å) and 6 Ge at 2.87 Å. Zr2 has 5 Ge (2 at 2.77, 1 at 2.91 and 2 at 3.02 Å) and 10 Zr (4 at 3.39, 4 at 3.48 and 2 at 3.54 Å). Ge has 9 Zr at 2.77 to 3.02 Å. The shortest Ge–Ge distance is 3.34 Å.", "Formation energy: −0.775 eV per atom, from hcp Zr (space group P6_3/mmc) and Ge (space group Fd-3m).", "Magnetism: no moments. No lower state came from starting with parallel spins.", "Band gap (BEEF-vdW): none, so it is a metal. The density of states at the Fermi level, averaged over about 0.1 eV, is 0.49 per eV per atom."]}, "run_times": {"this_calculation": ["VASP, BEEF-vdW single point, 4 runs (16 atoms): from 86 s (36 k-points, spin-polarised, light settings) to 2.7 min (175 k-points) on 32 vCPUs, summing to 8.2 min.", "The learned potential PET-OMat, finite-difference Hessian to precondition DFT's relaxation, 2 runs (16 atoms): 9 to 10 s each on 4 vCPUs (AMD EPYC).", "VASP, BEEF-vdW relaxation, 2 runs (16 atoms): 5.4 min (175 k-points, 3 steps) and 8.4 min (96 k-points, 5 steps) on 32 vCPUs.", "VASP, BEEF-vdW single point with band energies (16 atoms, 175 k-points, bands at 68 k-points): 6.3 min on 32 vCPUs (AMD EPYC).", "Together these used 15 vCPU-hours."]}}